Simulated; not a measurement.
{"formula": "Fe2Rh4Pt3", "space_group": "P-1", "property": "magnetic ground state among collinear orders", "method": {"name": "r²SCAN", "program": "dft", "known_error": "On metals of V to Ni other than oxides and halides in our tests, it told rightly whether a magnet has a net moment or is an antiferromagnet in 82 of 96, made strong magnets' net moments 14% too large on average, and gave moments to 13 of 22 that have no magnetic order. Its competing phases and elements may have used any of our builds. Put on one zero, their energies agreed within 0.13 meV per atom in nine of ten, but about one magnetic run in fifty ended in another state."}, "notes": ["The moments are spins alone, and a site's is that within a sphere whose radius is about 0.4 of its atom's shortest bond.", "A label such as Rh2 counts that element's sites, in the structure's order.", "The values with spin–orbit coupling rest on a further run, with no atom moved and the spins started along c. All the others leave it out.", "r²SCAN puts the magnetic metals Cr, Fe and Co too low in energy beside many of their compounds, so one that has been made can seem unstable, most of all where that element is among its competing phases.", "Plain r²SCAN's moments in the antiferromagnetic metals that we tested were about right where the measured ones are large, but 1 to 2 μB too high where those are about 2 μB or less. Plain r²SCAN also gives moments, small or large, to many metals that have no magnetic order."], "caution": "Some of these results are doubtful; see the notes after them.", "values": {"magnetic_order": "antiferromagnetic", "kind_of_order_is_decided_in_this_method": true, "net_moment_μB_per_formula_unit": 0.0, "site_moments_μB": {"Fe": [3.38, -3.38], "Rh2": [0.48, -0.48], "Pt2": [0.24, -0.24]}, "with_spin_orbit": {"sizes_of_spin_moments_μB": {"Fe": 3.37, "Rh": {"from": 0.0, "to": 0.44}, "Pt": {"from": 0.0, "to": 0.22}}}, "without_it_on_the_same_k_points": {"sizes_of_spin_moments_μB": {"Fe": 3.38, "Rh": {"from": 0.0, "to": 0.47}, "Pt": {"from": 0.0, "to": 0.24}}}, "list_of_orders": [{"order": "the ground state's order (spins opposed in none of the Fe–Fe pairs at 2.78 Å, none at 3.76 Å, all at 4.63 Å, none at 4.67 Å, none at 4.73 Å and none at 6.12 Å)", "energy_meV_per_magnetic_atom": -29}, {"order": "spins opposed in none of the Fe–Fe pairs at 2.78 Å, none at 3.76 Å, all at 4.63 Å, none at 4.67 Å, all at 4.73 Å and all at 6.12 Å", "energy_meV_per_magnetic_atom": -1.0}, {"order": "parallel spins", "energy_meV_per_magnetic_atom": 0}, {"order": "spins opposed in none of the Fe–Fe pairs at 2.78 Å, none at 3.76 Å, none at 4.63 Å, none at 4.67 Å, all at 4.73 Å and all at 6.12 Å", "energy_meV_per_magnetic_atom": 6.8}, {"order": "spins opposed in all of the Fe–Fe pairs at 2.78 Å, none at 3.76 Å, none at 4.63 Å, all at 4.67 Å, half at 4.73 Å and none at 6.12 Å", "energy_meV_per_magnetic_atom": 18.4}]}, "structure": {"cell": {"a": 4.67, "b": 4.708, "c": 6.606, "alpha": 89.48, "beta": 89.15, "gamma": 60.57}, "sites": [["Fe", "2i", 0.3263, 1.0004, 0.3301], ["Rh", "2i", 0.3378, 0.3313, 1.0002], ["Rh", "2i", 0.3461, 0.6703, 0.6621], ["Pt", "1a", 0, 0, 0], ["Pt", "2i", 0.012, 0.3255, 0.6616]], "relaxed_in": "r²SCAN", "starting_structure": "a calculated one from the Alexandria database"}, "ground_state": {"method": "r²SCAN", "program": "dft", "energy_above_hull_meV_per_atom": 77}, "notes_on_the_results": {"notes": ["By their coarse meshes of k-points, the list's energies can be several meV off.", "Spins are parallel out to 3.76 Å, and opposed in all of the Fe–Fe pairs at 4.63 Å and in none at 4.67 Å. The spins form (001) layers 2.2 to 4.4 Å apart, two up and two down.", "This is the lowest state found from 18 collinear starts. The list's distances and energies, per Fe, are from rougher runs with fewer k-points, on the structure relaxed from parallel spins. With the two compared states relaxed and with the full k-points, this state lies 29 meV per Fe below parallel spins. The list leaves out further states, from +12.3 up."]}}